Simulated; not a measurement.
{"formula": "GdNiAl", "space_group": "P-62m", "property": "orbital make-up of the electronic states", "method": {"name": "r²SCAN, with Löwdin's projections of the states", "program": "our DFT code", "known_error": "In our tests on 61 crystals, our DFT code and VASP agreed within 0.05 eV on a centre and 1 point on a share nine times in ten, but another choice of orbitals often changes a share by 10 to 60% of itself, and typically moves a centre by 0.1 eV, or by 0.3 for an early metal's d and 0.7 for a metal's p."}, "notes": ["Our DFT code projects the states on free atoms' orbitals, made orthogonal by Löwdin's method, and our own script averages over energy, so counts and shares are approximate.", "A shell's centre is the mean energy of the middle 80% of its filled states, over all its element's atoms, and its marks are the means around their 10% and 90% points. Its count includes its share of the bonds, so a formally empty shell has one too.", "r²SCAN puts Gd's filled 4f states about 3 eV too high, and its empty ones too low.", "Energies are from the Fermi level, and states are counted down to −12 eV, or −17 for Gd 5d and Al 3p. A shell may have gaps between its marks, so its centre is a mean and needn't be a level. Weight in a distant band can pull a mark far out, and the centre too.", "Densities of states are of both spins, and are converged to about 5%, except beside narrow peaks and in dips. Those at the Fermi level are averaged over about 0.1 eV, so beside a steep edge they take in its tail.", "The rest of the states lies in shells that aren't named, such as most elements' outer s, or in no orbital, as between the atoms. Most metals' empty p shells aren't projected on, so their neighbours' counts and shares take in part of that weight.", "The d shell of Gd is wide enough to take in part of the neighbours' states, so its weight in the filled states and at the Fermi level can be too high.", "These states are calculated without spin–orbit coupling, which would split Gd 4f.", "The remaining notes are on the crystal's structure and ground state.", "A real form can lie above another if it is made at high pressure or temperature. DFT can also misrank two forms, as r²SCAN puts rutile above anatase, and hcp Co above bcc.", "r²SCAN can choose the wrong magnetic order in a metal."], "caution": "The crystal's structure or ground state is in some doubt; see the notes after the results.", "structure": {"cell": {"a": 6.891, "c": 4.003}, "sites": [["Gd", "3f", 0.4174, 0, 0], ["Ni", "1a", 0, 0, 0], ["Ni", "2d", "1/3", "2/3", 0.5], ["Al", "3g", 0.7692, 0, 0.5]], "relaxed_in": "r²SCAN", "starting_structure": "a calculated one from the Materials Project"}, "values": {"filled_shells": {"Gd 5d": {"electrons_per_atom": 2.3, "centre_eV": -2.28, "lower_mark_eV": -4.9, "upper_mark_eV": -0.4}, "Gd 4f": {"electrons_per_atom": 7.1, "centre_eV": -4.88, "lower_mark_eV": -5.0, "upper_mark_eV": -4.8}, "Ni 3d": {"electrons_per_atom": 8.9, "centre_eV": -1.93, "lower_mark_eV": -2.7, "upper_mark_eV": -1.1}, "Al 3p": {"electrons_per_atom": 2.3, "centre_eV": -2.59, "lower_mark_eV": -5.7, "upper_mark_eV": -0.4}}, "states_at_the_fermi_level_per_eV_per_atom": 0.62, "mean_states_per_eV_per_atom_in_ranges_from_the_fermi_level": {"−1.5 to 0 eV": 0.73, "−0.3 to 0 eV": 0.66, "0 to 0.3 eV": 0.74, "0 to 1.5 eV": 0.52}, "shares_at_the_fermi_level_percent": {"Gd 5d": 36, "Al 3p": 28, "Ni 3d": 23, "Gd 4f": 2, "the rest": 11}, "states_at_the_fermi_level_per_eV_per_atom_of_its_element": {"Gd 5d": 0.66, "Gd 4f": 0.041, "Ni 3d": 0.43, "Al 3p": 0.52}}, "ground_state": {"method": "r²SCAN", "program": "our DFT code", "energy_above_hull_meV_per_atom": 6, "magnetic_order": "ferromagnetic", "kind_of_order_is_decided_in_this_method": false}, "notes_on_the_results": {"notes": ["Within 1.5 eV of the Fermi level the density of states, per eV and atom and averaged over about 0.1 eV, is highest (1.12) at the lower end of that range. Within 1.5 eV of the Fermi level it is lowest (0.38) at +1.05 eV.", "The remaining notes are on the crystal's structure and ground state.", "The crystal lies 6 meV per atom above another structure of this formula, one built by analogy with a form of LaNiAl, in space group Pnma.", "The magnetic order is undecided, since the lowest states are too close to rank with confidence."]}, "run_times": {"this_property": ["Our DFT code, r²SCAN single point with density of states (9 atoms, 324 k-points, 1,936-point k-mesh for the density of states, spin-polarised): 42 s on 16 vCPUs (AMD EPYC)."]}}